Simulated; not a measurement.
{"formula": "YNi4Ag", "space_group": "F-43m", "property": "relaxed structure and formation energy", "method": {"name": "r²SCAN", "program": "dft", "known_error": "On magnetic metals in our tests, it missed measured formation enthalpies by 0.08 eV per atom and volumes by 2% on average. Its competing phases and elements may have used any of our builds. Put on one zero, their energies agreed within 0.13 meV per atom in nine of ten, but about one magnetic run in fifty ended in another state."}, "notes": ["A learned potential took the relaxation's first steps, and DFT finished it. No distortion of lower symmetry was looked for, except any that an order of spins or orbitals brings, so the crystal may be unstable against one.", "The hull is built from a list of measured and predicted phases of these elements, in the same method. Most of those were relaxed by a learned potential and then loosely by DFT, which in a few left the potential's cell as it was.", "In our tests the cohesive energies of 22 transition metals missed by 0.4 eV per atom on average, and a compound carries its elements' errors in proportion.", "The states at the Fermi level are averaged over about 0.1 eV.", "The formation energy is relative to hcp Y (ferromagnetic in r²SCAN, unlike the real metal; the moments lower that metal by about 40 meV per Y atom), ferromagnetic fcc Ni and fcc Ag.", "Our list of phases has no other structure of this formula, so none was compared."], "caution": "Some of these results are doubtful; see the notes after them.", "values": {"formation_energy_eV_per_atom": -0.244, "energy_above_hull_meV_per_atom": 27, "cohesive_energy_eV_per_atom": 4.51, "band_gap_eV": 0.0, "states_at_fermi_level_per_eV_per_atom": 0.76, "unenhanced_sommerfeld_coefficient_mJ_per_K2_per_mol_of_atoms": 1.79, "density_g_per_cm3": 8.62, "volume_Å3_per_atom": 13.85, "magnetic_order": "ferromagnetic", "kind_of_order_is_decided_in_this_method": true, "net_moment_μB_per_formula_unit": 1.39, "dimensions_of_bonding": 3, "is_polar": false, "nearest_neighbours_Å": {"Ni–Ni": 2.43, "Ni–Ag": 2.87, "Y–Ni": 2.87}, "neighbours": {"Y": "12 Ni at 2.87 Å and 4 Ag at 3.00 Å", "Ni": "6 Ni (3 at 2.43 and 3 at 2.46 Å), 3 Ag at 2.87 Å and 3 Y at 2.87 Å [icosahedron]", "Ag": "12 Ni at 2.87 Å and 4 Y at 3.00 Å"}, "lowest_mixture_of_other_formulas": [{"formula": "YNi5", "space_group": "P6/mmm", "share_of_atoms": 0.8, "formation_energy_eV_per_atom": -0.292, "structure_is_from": "the Materials Project"}, {"formula": "Y14Ag51", "space_group": "P-6", "share_of_atoms": 0.155, "formation_energy_eV_per_atom": -0.239, "structure_is_from": "the Materials Project"}, {"formula": "Ag", "share_of_atoms": 0.045}], "energy_above_that_mixture_meV_per_atom": 27}, "structure": {"cell": {"a": 6.927}, "sites": [["Y", "4a", 0, 0, 0], ["Ni", "16e", 0.6242, 0.6242, 0.6242], ["Ag", "4c", 0.25, 0.25, 0.25]], "relaxed_in": "r²SCAN", "before_relaxation": {"source": "a calculated one from the Open Quantum Materials Database", "space_group": "F-43m", "cell": {"a": 6.974}, "sites": [["Y", "4a", 0, 0, 0], ["Ni", "16e", 0.6244, 0.6244, 0.6244], ["Ag", "4c", 0.25, 0.25, 0.25]]}}, "notes_on_the_results": {"notes": ["The relaxed crystal is itself among the listed phases, one from OQMD.", "DFT often gives a metal weak moments that the real one lacks, so this one's may not be real."]}, "run_times": {"relaxation_and_ground_state": ["The learned potential PET-OMat, first guess at the structure, which DFT may not use (6 atoms): 7 s on 4 vCPUs (AMD EPYC).", "r²SCAN single point, 11 runs: from 7 s (6 atoms, 5×5×5 k-mesh, spin-polarised) to 48 s (12 atoms, 256 k-points, spin-polarised, light settings) on 4 vCPUs (AMD EPYC), summing to 5.0 min.", "r²SCAN relaxation (6 atoms, 432 k-points, spin-polarised, 5 steps): 15 s on 4 vCPUs (AMD EPYC).", "r²SCAN single point with band energies (6 atoms, 10×10×10 k-mesh, bands at 108 k-points, spin-polarised): 21 s on 4 vCPUs (AMD EPYC).", "Together these used 23 vCPU-minutes."]}}